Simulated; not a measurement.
{"formula": "Li2HgP4O12", "space_group": "P2_1/c", "property": "refractive index and optical absorption", "method": {"name": "r²SCAN by independent particles, moved to HSE06's gap, without excitons, local fields, phonons or spin–orbit coupling", "program": "dft", "known_error": "In our tests on 54 crystals with direct gaps over 1.2 eV, it missed the refractive index measured below the gap by 3% on average, while Abbe numbers were about a quarter too high, and absorption near the edge was often only half the measured."}, "notes": ["If p, d or f levels of Hg form a band edge, spin–orbit coupling mixes them, which can brighten a weak or forbidden transition, though not one that parity forbids, and can shrink the spread between polarisations.", "The remaining notes are on the crystal's structure and ground state.", "The gap in r²SCAN is typically 20 to 30% too narrow, by our tests."], "caution": "Some of these results are doubtful; see the notes after them.", "values": {"refractive_index_at_long_wavelengths": 1.64, "electronic_permittivity": 2.69, "refractive_index_at_589_nm": 1.66, "refractive_index_at_589_nm_by_polarisation": {"along a": 1.63, "along b": 1.66, "perpendicular to the ab plane": 1.68}, "birefringence_at_long_wavelengths": 0.041, "birefringence_at_589_nm": 0.043, "abbe_number": 63, "onset_of_direct_absorption_at_1_per_μm_eV": 5.56, "onset_above_band_gap_eV": 0.31, "onset_of_direct_absorption_at_10_per_μm_eV": 6.67, "direct_absorption_at_589_nm_per_μm": 0, "efficiency_of_an_ideal_solar_cell_0.5_μm_thick_by_direct_absorption_percent": 0.0}, "structure": {"cell": {"a": 9.475, "b": 10.011, "c": 9.566, "beta": 92.06}, "sites": [["Li", "4e", 0.1095, 0.1782, 0.0014], ["Li", "4e", 0.3921, 0.1779, -0.0018], ["Hg", "4e", 0.253, 0.6877, 0.5144], ["P", "4e", 0.0361, 0.6061, 0.7947], ["P", "4e", 0.2345, 0.5378, 0.2272], ["P", "4e", 0.2696, 0.0971, 0.3009], ["P", "4e", 0.498, 0.5999, 0.8009], ["O", "4e", 0.0292, 0.7276, 0.884], ["O", "4e", 0.0329, 0.6164, 0.6395], ["O", "4e", 0.0883, 0.0063, 0.6589], ["O", "4e", 0.1714, 0.5249, 0.8502], ["O", "4e", 0.24, 0.5151, 0.3833], ["O", "4e", 0.247, 0.2136, 0.3936], ["O", "4e", 0.2573, 0.114, 0.1462], ["O", "4e", 0.2646, 0.6777, 0.1851], ["O", "4e", 0.34, 0.0627, 0.6578], ["O", "4e", 0.4208, 0.0352, 0.3465], ["O", "4e", 0.4646, 0.7111, 0.8976], ["O", "4e", 0.4806, 0.616, 0.6463]], "relaxed_in": "r²SCAN", "starting_structure": "a measured one from the Crystallography Open Database"}, "ground_state": {"method": "r²SCAN", "program": "dft", "energy_above_hull_meV_per_atom": 0, "magnetic_order": "none"}, "notes_on_the_results": {"notes": ["Every transition is moved up by 1.24 eV, which makes the least direct gap 5.27 eV, as in HSE06. That is also its band gap, to within 0.02 eV.", "The transition across r²SCAN's least direct gap, at Γ, is weak: its Kane energy 2|p|²/m is 0.04 eV, as a mean over polarisations. The first transition at that point whose mean Kane energy is 1 eV or more lies 1.66 eV higher.", "Some polarisation reaches 1 per μm at 5.49 eV, and at 5.93 eV all of them do, a spread of 0.44 eV. The first polarisation lies at 3° from c and the last nearly perpendicular to the bc plane, 89° apart.", "Up to 12 eV, the mean ε₂, smoothed by 0.1 eV, has peaks of 1.1 at 7.2 eV and 3.5 at 11.6 eV.", "Spin–orbit coupling, which is left out, narrows the least direct gap by 0.07 eV, and may move the onsets by as much.", "The onsets share the error of HSE06's gap. In our tests on crystals other than halides to which it gave 4 to 6 eV, HSE06 missed 14 measured band gaps by 0.4 eV on average, nearly always too narrow, and 28 edges of absorption by as much, either way."]}, "run_times": {"this_property": ["HSE06 single point with band energies (76 atoms, 8 k-points, bands at 5 k-points): 46 s on 32 vCPUs (AMD EPYC).", "r²SCAN single point with independent-particle optics (76 atoms, 3×3×3 k-mesh, 440 bands, k·p interpolation between the k-points): 79 s on 16 vCPUs (AMD EPYC).", "r²SCAN single point with independent-particle optics (76 atoms, 3×3×3 k-mesh, 1 k-point for the optics, 122 empty bands): 40 s on 16 vCPUs (AMD EPYC).", "Together these used 56 vCPU-minutes."]}}